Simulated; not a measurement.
{"formula": "Ti5V8", "space_group": "R-3m", "property": "orbital make-up of the electronic states", "method": {"name": "r²SCAN, with Löwdin's projections of the states", "program": "our DFT code", "known_error": "In our tests on 61 crystals, our DFT code and VASP agreed within 0.05 eV on a centre and 1 point on a share nine times in ten, but another choice of orbitals often changes a share by 10 to 60% of itself, and typically moves a centre by 0.1 eV, or by 0.3 for an early metal's d and 0.7 for a metal's p."}, "notes": ["Our DFT code projects the states on free atoms' orbitals, made orthogonal by Löwdin's method, and our own script averages over energy, so counts and shares are approximate.", "A shell's centre is the mean energy of the middle 80% of its filled states, over all its element's atoms, and its marks are the means around their 10% and 90% points. Its count includes its share of the bonds, so a formally empty shell has one too.", "Energies are from the Fermi level, and states are counted down to −17 eV. A shell may have gaps between its marks, so its centre is a mean and needn't be a level. Weight in a distant band can pull a mark far out, and the centre too.", "Densities of states are of both spins, and are converged to about 5%, except beside narrow peaks and in dips. Those at the Fermi level are averaged over about 0.1 eV, so beside a steep edge they take in its tail.", "The rest of the states lies in shells that aren't named, such as most elements' outer s, or in no orbital, as between the atoms. Most metals' empty p shells aren't projected on, so their neighbours' counts and shares take in part of that weight.", "The remaining notes are on the crystal's structure and ground state.", "r²SCAN can give a metal moments that are too large, or that the real one lacks, and can choose the wrong order."], "values": {"filled_shells": {"Ti 3d": {"electrons_per_atom": 2.9, "centre_eV": -1.03, "lower_mark_eV": -2.6, "upper_mark_eV": -0.2}, "V 3d": {"electrons_per_atom": 4.0, "centre_eV": -1.23, "lower_mark_eV": -2.7, "upper_mark_eV": -0.3}}, "states_at_the_fermi_level_per_eV_per_atom": 1.32, "mean_states_per_eV_per_atom_in_ranges_from_the_fermi_level": {"−1.5 to 0 eV": 1.73, "−0.3 to 0 eV": 1.76, "0 to 0.3 eV": 1.21, "0 to 1.5 eV": 0.94}, "shares_at_the_fermi_level_percent": {"V 3d": 53, "Ti 3d": 35, "the rest": 12}, "states_at_the_fermi_level_per_eV_per_atom_of_its_element": {"Ti 3d": 1.21, "V 3d": 1.14}}, "structure": {"cell": {"a": 4.879, "c": 28.663}, "sites": [["Ti", "3a", 0, 0, 0], ["Ti", "6c", 0, 0, 0.1667], ["Ti", "6c", 0, 0, 0.3516], ["V", "6c", 0, 0, 0.4571], ["V", "18h", 0.1651, 0.8349, 0.7451]], "relaxed_in": "r²SCAN", "starting_structure": "a calculated one from the Open Quantum Materials Database"}, "ground_state": {"method": "r²SCAN", "program": "our DFT code", "energy_above_hull_meV_per_atom": 134, "magnetic_order": "ferrimagnetic"}, "notes_on_the_results": {"notes": ["Within 1.5 eV of the Fermi level the density of states, per eV and atom and averaged over about 0.1 eV, is highest (2.49) at −0.50 eV. It stays above half of that from −1.13 to +0.18 eV. Within 1.5 eV of the Fermi level it is lowest (0.57) at +0.85 eV."]}, "run_times": {"this_property": ["Our DFT code, r²SCAN single point with density of states (13 atoms, 9×9×9 k-mesh, 16×16×16 k-mesh for the density of states, spin-polarised): 71 s on 16 vCPUs (AMD EPYC)."]}}